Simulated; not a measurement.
{"formula": "FePd5Se", "space_group": "P4/mmm", "property": "orbital make-up of the electronic states", "method": {"name": "r²SCAN, with Löwdin's projections of the states", "program": "our DFT code", "known_error": "In our tests on 61 crystals, our DFT code and VASP agreed within 0.05 eV on a centre and 1 point on a share nine times in ten, but another choice of orbitals often changes a share by 10 to 60% of itself, and typically moves a centre by 0.1 eV, or by 0.3 for an early metal's d and 0.7 for a metal's p."}, "notes": ["Our DFT code projects the states on free atoms' orbitals, made orthogonal by Löwdin's method, and our own script averages over energy, so counts and shares are approximate.", "A shell's centre is the mean energy of the middle 80% of its filled states, over all its element's atoms, and its marks are the means around their 10% and 90% points. Its count includes its share of the bonds, so a formally empty shell has one too.", "Energies are from the Fermi level, and states are counted down to −12 eV, or −17 for Se 4p. A shell may have gaps between its marks, so its centre is a mean and needn't be a level. Weight in a distant band can pull a mark far out, and the centre too.", "Densities of states are of both spins, and are converged to about 5%, except beside narrow peaks and in dips. Those at the Fermi level are averaged over about 0.1 eV, so beside a steep edge they take in its tail.", "The rest of the states lies in shells that aren't named, such as most elements' outer s, or in no orbital, as between the atoms. Most metals' empty p shells aren't projected on, so their neighbours' counts and shares take in part of that weight.", "These states are calculated without spin–orbit coupling, which would split Se 4p.", "The remaining notes are on the crystal's structure and ground state.", "r²SCAN can give a metal moments that are too large, or that the real one lacks, and can choose the wrong order."], "values": {"filled_shells": {"Fe 3d": {"electrons_per_atom": 6.3, "centre_eV": -4.29, "lower_mark_eV": -5.5, "upper_mark_eV": -1.4}, "Pd 4d": {"electrons_per_atom": 9.3, "centre_eV": -3.12, "lower_mark_eV": -5.3, "upper_mark_eV": -1.4}, "Se 4p": {"electrons_per_atom": 4.3, "centre_eV": -5.48, "lower_mark_eV": -7.1, "upper_mark_eV": -1.2}}, "states_at_the_fermi_level_per_eV_per_atom": 0.57, "mean_states_per_eV_per_atom_in_ranges_from_the_fermi_level": {"−1.5 to 0 eV": 0.68, "−0.3 to 0 eV": 0.46, "0 to 0.3 eV": 0.62, "0 to 1.5 eV": 0.74}, "shares_at_the_fermi_level_percent": {"Pd 4d": 48, "Fe 3d": 26, "Se 4p": 13, "the rest": 14}, "states_at_the_fermi_level_per_eV_per_atom_of_its_element": {"Fe 3d": 1.02, "Pd 4d": 0.38, "Se 4p": 0.52}}, "structure": {"cell": {"a": 3.95, "c": 7.051}, "sites": [["Fe", "1a", 0, 0, 0], ["Pd", "1c", 0.5, 0.5, 0], ["Pd", "4i", 0, 0.5, 0.2669], ["Se", "1d", 0.5, 0.5, 0.5]], "relaxed_in": "r²SCAN", "starting_structure": "a calculated one from the Alexandria database"}, "ground_state": {"method": "r²SCAN", "program": "our DFT code", "energy_above_hull_meV_per_atom": 29, "magnetic_order": "antiferromagnetic"}, "notes_on_the_results": {"notes": ["Within 1.5 eV of the Fermi level the density of states, per eV and atom and averaged over about 0.1 eV, is highest (1.30) at +0.60 eV. It stays above half of that from +0.18 to +0.88 eV. Within 1.5 eV of the Fermi level it is lowest (0.22) at −0.35 eV."]}, "run_times": {"this_property": ["Our DFT code, r²SCAN single point with density of states (14 atoms, 243 k-points, 1,445-point k-mesh for the density of states, spin-polarised): 42 s on 16 vCPUs (AMD EPYC)."]}}